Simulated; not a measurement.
{"formula": "Ac3NpP2N8", "space_group": "P-3m1", "property": "orbital make-up of the electronic states", "method": {"name": "r²SCAN, with Löwdin's projections of the states", "program": "our DFT code", "known_error": "In our tests on 61 crystals, our DFT code and VASP agreed within 0.05 eV on a centre and 1 point on a share nine times in ten, but another choice of orbitals often changes a share by 10 to 60% of itself, and typically moves a centre by 0.1 eV, or by 0.3 for an early metal's d and 0.7 for a metal's p."}, "notes": ["Our DFT code projects the states on free atoms' orbitals, made orthogonal by Löwdin's method, and our own script averages over energy, so counts and shares are approximate.", "A shell's centre is the mean energy of the middle 80% of its filled states, over all its element's atoms, and its marks are the means around their 10% and 90% points. Its count includes its share of the bonds, so a formally empty shell has one too.", "What a shell has below the lowest energy that is counted, as in the 2s bands of N, O and F, is left out, so its count can be short.", "Energies are from the valence-band top, and states are counted down to −12 eV. A shell may have gaps between its marks, so its centre is a mean and needn't be a level. Weight in a distant band can pull a mark far out, and the centre too.", "In reality the 5f states of Np are much changed by spin–orbit coupling and by correlation, which are left out, so their figures are only a rough guide.", "The shares of the highest filled and the lowest empty state are means over any states that are degenerate with them. Those within 0.3 eV can differ, since a flatter band nearby can outweigh that state.", "The rest of the states lies in shells that aren't named, such as most elements' outer s, or in no orbital, as between the atoms. Most metals' empty p shells aren't projected on, so their neighbours' counts and shares take in part of that weight.", "The d shells of Ac and Np are wide enough to take in part of the neighbours' states, so their weight in the filled states can be too high.", "The f shell of Ac is empty in the free atom, so its count is mixed in from other states, and its weight in the filled states depends much on the projection.", "The remaining notes are on the crystal's structure and ground state.", "A partly filled 5f shell has several states in r²SCAN, and a calculation can end in one that is up to 0.1 eV per atom above the lowest, with another gap and another ranking of the magnetic orders.", "The ground state's moments on neptunium are the spins alone, without the orbital moments that spin–orbit coupling brings. The real moments on neptunium, and their order, may be quite different, or they may vanish.", "r²SCAN puts the filled 5f levels of neptunium too high and the empty ones too low, so the real gap may be much wider than r²SCAN's.", "The ground state's two gaps alone don't show whether spin–orbit coupling has inverted the bands.", "With spin–orbit coupling a gap in r²SCAN is usually too narrow, unless the bands are inverted, so it needn't be nearer the real one than the gap without.", "r²SCAN can choose the wrong magnetic order, or give one to a crystal that really has none."], "caution": "The crystal's structure or ground state is in some doubt; see the notes after the results.", "values": {"filled_shells": {"Ac 6d": {"electrons_per_atom": 1.2, "centre_eV": -3.38, "lower_mark_eV": -5.8, "upper_mark_eV": -1.3}, "Ac 5f": {"electrons_per_atom": 0.4, "centre_eV": -2.86, "lower_mark_eV": -5.7, "upper_mark_eV": -1.1}, "Np 6d": {"electrons_per_atom": 1.8, "centre_eV": -4.81, "lower_mark_eV": -7.9, "upper_mark_eV": -2.5}, "Np 5f": {"electrons_per_atom": 3.8, "centre_eV": -1.94, "lower_mark_eV": -4.6, "upper_mark_eV": -0.5}, "P 3p": {"electrons_per_atom": 1.1, "centre_eV": -5.56, "lower_mark_eV": -6.9, "upper_mark_eV": -3.9}, "N 2p": {"electrons_per_atom": 4.0, "centre_eV": -3.28, "lower_mark_eV": -6.3, "upper_mark_eV": -1.2}}, "shares_within_0.3_eV_of_the_valence_band_top_percent": {"Np 5f": 63, "N 2p": 29, "Ac 5f": 3, "Ac 6d": 2, "Np 6d": 1, "the rest": 1}, "shares_within_0.3_eV_of_the_conduction_band_bottom_percent": {"Np 5f": 79, "N 2p": 10, "Ac 6d": 3, "P 3p": 1, "Ac 5f": 1, "the rest": 5}, "shares_of_the_highest_filled_state_percent": {"Np 5f": 58, "N 2p": 36, "Ac 5f": 5, "the rest": 1}, "shares_of_the_lowest_empty_state_percent": {"Np 5f": 80, "N 2p": 5, "Ac 6d": 3, "P 3p": 2, "Ac 5f": 1, "the rest": 8}}, "structure": {"cell": {"a": 5.711, "c": 7.28}, "sites": [["Ac", "1a", 0, 0, 0], ["Ac", "2d", "1/3", "2/3", 0.321], ["Np", "1b", 0, 0, 0.5], ["P", "2d", "1/3", "2/3", 0.7792], ["N", "2d", "1/3", "2/3", 0.9974], ["N", "6i", 0.1782, 0.8218, 0.6875]], "relaxed_in": "r²SCAN", "starting_structure": "a calculated one from the Alexandria database"}, "ground_state": {"method": "r²SCAN", "program": "our DFT code", "energy_above_hull_meV_per_atom": 0, "magnetic_order": "antiferromagnetic", "kind_of_order_is_decided_in_this_method": false}, "notes_on_the_results": {"notes": ["The remaining notes are on the crystal's structure and ground state.", "The magnetic order is undecided, since the lowest states are too close to rank with confidence.", "The gap depends on the order: in r²SCAN and on the same k-points, another state, with a net moment of 2.0 μB per formula unit, has a gap that is 0.08 eV narrower."]}, "run_times": {"this_property": ["Our DFT code, r²SCAN single point with density of states (28 atoms, 108 k-points, 484-point k-mesh for the density of states, spin-polarised): 1.8 min on 16 vCPUs (Intel Xeon)."]}}